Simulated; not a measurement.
{"formula": "SbSeI", "space_group": "P2_1/m", "property": "one free layer's structure and bands, and the energy to peel it off the crystal", "method": {"name": "r²SCAN+rVV10, with HSE06 for the gap that is marked so", "program": "dft", "known_error": "In our tests its exfoliation energies lay within the wide scatter of measurements for three crystals and 35% under the one measurement for a fourth, the gaps of 11 monolayers were on average a fifth narrower than tunnelling spectra give on a substrate (which itself narrows them), and the ionisation energies of three dichalcogenides were within 0.15 eV of the usual values on a substrate, so that with the narrow gaps their affinities came out 0.4 to 0.6 eV too large, while wide-gap BN's ionisation energy was 1.5 eV too small. Those tests were all without HSE06."}, "notes": ["Energies are for each Å² that the layer has in the crystal.", "Here k is in the reciprocal vectors of the layer's cell.", "The layer's other figures leave out spin–orbit coupling.", "The shortest contact between the crystal's layers is Se–I.", "The layer was relaxed with about 14 Å of vacuum between its images, keeping its symmetry, and wasn't tested for distortions or unstable vibrations. Its cell is converged to about 0.3% by its stress, with any steps made between relaxations in fixed cells.", "The space group and the ground state are the bulk crystal's, as are the sizes of the errors in the later notes, though their warnings about the method hold for the layer too.", "The remaining notes are on the crystal's structure and ground state.", "The gap in r²SCAN+rVV10 is typically 20 to 30% too narrow, by our tests.", "With spin–orbit coupling a gap in r²SCAN+rVV10 is usually too narrow, so it needn't be nearer the real one than the gap without."], "caution": "Some of these results are doubtful; see the notes after them.", "structure": {"free_layer": {"layer_group_in_its_standard_setting": "p2_1/m11", "cell": {"a": 4.145, "b": 7.057, "gamma": 90.0}, "columns": ["element", "x", "y", "height_Å"], "atoms": [["Sb", 0.75, 0.2302, -0.056], ["Sb", 0.25, 0.7698, 0.056], ["Se", 0.75, 0.9152, -1.519], ["Se", 0.25, 0.0848, 1.519], ["I", 0.25, 0.3991, -2.136], ["I", 0.75, 0.6009, 2.136]], "relaxed_in": "r²SCAN+rVV10"}, "bulk_crystal": {"cell": {"a": 7.338, "b": 4.136, "c": 6.826, "beta": 92.27}, "sites": [["Sb", "2e", 0.2208, 0.25, 0.007], ["Se", "2e", 0.9232, 0.25, 0.7687], ["I", "2e", 0.6137, 0.25, 0.287]], "relaxed_in": "r²SCAN+rVV10", "starting_structure": "a calculated one from the Open Quantum Materials Database"}}, "values": {"exfoliation_energy_meV_per_Å2": 12.9, "exfoliation_energy_meV_per_atom": 65, "exfoliation_energy_from_a_better_stacking_meV_per_Å2": 13.6, "layer_band_gap_eV": 1.62, "layer_gap_is_direct": false, "layer_least_direct_gap_eV": 1.8, "layer_valence_top_at": "a point near k = (0.17, 0.5)", "layer_conduction_bottom_at": "Γ", "layer_band_gap_hse06_eV": 1.93, "layer_band_gap_with_spin_orbit_eV": 1.4, "layer_ionisation_energy_eV": 5.9, "layer_electron_affinity_eV": 4.28, "layer_magnetic_order": "none", "layer_thickness_between_outermost_nuclei_Å": 4.27, "layer_strain_when_freed_percent": {"least": -3.8, "greatest": 0.2}, "layer_spacing_in_the_crystal_Å": 6.82, "shortest_contact_between_layers_Å": 3.92}, "ground_state": {"method": "r²SCAN+rVV10", "program": "dft", "energy_above_hull_meV_per_atom": 32, "magnetic_order": "none"}, "notes_on_the_results": {"notes": ["By an estimate from runs of rigid layers, the crystal would gain 0.6 meV/Å² by sliding its layers to another stacking.", "Where the edges lie is less sure than the gap, since other valleys may come close.", "In HSE06, by the DFT code, at the same positions and without spin–orbit coupling, the layer's gap is 1.93 eV, indirect by 0.21 eV. The crystal's gap in HSE06 is 1.45 eV.", "In the DFT code's r²SCAN+rVV10, the layer's gap is 1.40 eV with spin–orbit coupling and 1.62 eV without.", "The remaining notes are on the crystal's structure and ground state.", "The crystal lies 32 meV per atom above another structure of this formula, a measured one (COD 1008204) in space group Pnma, whose strongest bonds, judged by their lengths, form chains."]}, "run_times": {"this_property": ["r²SCAN+rVV10 single point, 10 runs (6 atoms): from 8 s (72 k-points) to 26 s (24 k-points, cell with vacuum) on 4 vCPUs (Intel Xeon), summing to 2.3 min.", "r²SCAN+rVV10 relaxation in a fixed cell, 6 runs (6 atoms, 18 k-points, cell with vacuum): from 24 s (6 steps) to 42 s (7 steps) on 4 vCPUs (Intel Xeon), summing to 2.9 min.", "r²SCAN+rVV10 single point with band energies, 2 runs (6 atoms, bands at 52 k-points, cell with vacuum): 9 s (18 k-points) and 15 s (24 k-points) on 16 vCPUs (Intel Xeon).", "r²SCAN+rVV10 single point with band energies, 2 runs (6 atoms, bands at 27 k-points, cell with vacuum): 25 s (24 k-points) and 45 s (18 k-points) on 4 vCPUs (Intel Xeon).", "HSE06 single point with band energies, 2 runs (6 atoms): 15 s (80 k-points, bands at 3 k-points) and 26 s (18 k-points, bands at 5 k-points, cell with vacuum) on 16 vCPUs.", "r²SCAN+rVV10+SOC single point with band energies, 2 runs (6 atoms, 15 k-points, cell with vacuum): 14 s (bands at 15 k-points) and 15 s (with a search for the band edges over many further k-points) on 16 vCPUs (Intel Xeon).", "Together these used 51 vCPU-minutes."]}}